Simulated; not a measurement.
{"formula": "YPdBi", "space_group": "F-43m", "property": "refractive index and optical absorption", "method": {"name": "r²SCAN by independent particles, moved to HSE06's gap, without excitons, local fields, phonons or spin–orbit coupling", "program": "dft", "known_error": "In our test on PbTe, whose gap spin–orbit coupling nearly closes, this method falsely made it a solar cell of 28% efficiency."}, "notes": ["The onsets share the error of HSE06's gap. In our tests on nine compounds of Pd, Pt or Ir without moments, none an oxide, fluoride or chloride, HSE06 missed the measured gap by 0.3 eV on average, either way.", "The remaining notes are on the crystal's structure and ground state.", "The ground state's two gaps alone don't show whether spin–orbit coupling has inverted the bands.", "Without spin–orbit coupling, the gap in r²SCAN of a compound of Pb, Bi or Po can be far wider than the real one, as it is in PbTe and Bi₂Te₃.", "With spin–orbit coupling a gap in r²SCAN is usually too narrow, unless the bands are inverted, so it needn't be nearer the real one than the gap without."], "caution": "Some of these results are doubtful; see the notes after them.", "structure": {"cell": {"a": 6.686}, "sites": [["Y", "4a", 0, 0, 0], ["Pd", "4c", 0.25, 0.25, 0.25], ["Bi", "4b", 0.5, 0.5, 0.5]], "relaxed_in": "r²SCAN", "starting_structure": "a calculated one from the Materials Project"}, "values": {"refractive_index_at_long_wavelengths": 4.57, "electronic_permittivity": 20.9, "refractive_index_at_589_nm": 4.44, "abbe_number": null, "onset_of_direct_absorption_at_1_per_μm_eV": 0.4, "onset_above_band_gap_eV": 0.1, "onset_of_direct_absorption_at_10_per_μm_eV": 1.19, "direct_absorption_at_589_nm_per_μm": 39, "efficiency_of_an_ideal_solar_cell_0.5_μm_thick_by_direct_absorption_percent": 5.2}, "ground_state": {"method": "r²SCAN", "program": "dft", "energy_above_hull_meV_per_atom": 0, "magnetic_order": "none"}, "notes_on_the_results": {"notes": ["Spin–orbit coupling takes much of HSE06's gap, so this spectrum, which lacks it, may be far from the real one.", "Every transition is moved up by 0.14 eV, which makes the least direct gap 0.32 eV, as in HSE06. That is also its band gap, to within 0.02 eV.", "The transition across r²SCAN's least direct gap, at Γ, is allowed: its Kane energy 2|p|²/m is 6.5 eV, as a mean over polarisations. That is summed over the 3 transitions within about 0.03 eV of the lowest.", "Up to 7 eV, the mean ε₂, smoothed, has peaks of 19 at 2.4 eV, 15 at 4.2 eV and 9.6 at 6.1 eV.", "Light of 589 nm lies above the direct gap, so the index there is the real part of a complex one, which we haven't tested and which can change fast with the wavelength. The index doesn't rise from 656 nm to 486, where it is 4.50 and 3.89, so it has no Abbe number.", "Sunlight (AM1.5G) offers 68.9 mA/cm² above the band gap of 0.31 eV, of which a film 500 nm thick on a mirror, with no reflection at its front, absorbs 67.1. With only the radiative loss of a perfect absorber with that gap, a film's efficiency would be 5.2%.", "Spin–orbit coupling, which is left out, narrows the least direct gap by 0.14 eV, and may move the onsets by as much. A solar cell's efficiency could be far from this one.", "Spin–orbit coupling may invert these bands, which would make this spectrum's edge false."]}, "run_times": {"this_property": ["HSE06 single point with band energies, 4 runs (3 atoms, 6×6×6 k-mesh): from 8 s to 16 s (both of those: bands at 2 k-points) on 16 vCPUs, summing to 44 s.", "r²SCAN single point with independent-particle optics, 2 runs (3 atoms, 432 k-points): 7 s (1 k-point for the optics, 15 empty bands) and 24 s (25 empty bands) on 4 vCPUs (Intel Xeon).", "Together these used 14 vCPU-minutes."]}}